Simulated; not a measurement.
{"formula": "AgScSnSe4", "space_group": "Imma", "property": "orbital make-up of the electronic states", "method": {"name": "r²SCAN+rVV10, with Löwdin's projections of the states", "program": "our DFT code", "known_error": "In our tests on 61 crystals, our DFT code and VASP agreed within 0.05 eV on a centre and 1 point on a share nine times in ten, but another choice of orbitals often changes a share by 10 to 60% of itself, and typically moves a centre by 0.1 eV, or by 0.3 for an early metal's d and 0.7 for a metal's p."}, "notes": ["Our DFT code projects the states on free atoms' orbitals, made orthogonal by Löwdin's method, and our own script averages over energy, so counts and shares are approximate.", "A shell's centre is the mean energy of the middle 80% of its filled states, over all its element's atoms, and its marks are the means around their 10% and 90% points. Its count includes its share of the bonds, so a formally empty shell has one too.", "Energies are from the Fermi level, and states are counted down to −12 eV, or −17 for Sc 3d, Sn 5s, Sn 5p and Se 4p. A shell may have gaps between its marks, so its centre is a mean and needn't be a level. Weight in a distant band can pull a mark far out, and the centre too.", "Densities of states are of both spins, and are converged to about 5%, except beside narrow peaks and in dips. Those at the Fermi level are averaged over about 0.1 eV, so beside a steep edge they take in its tail.", "The rest of the states lies in shells that aren't named, such as most elements' outer s, or in no orbital, as between the atoms. Most metals' empty p shells aren't projected on, so their neighbours' counts and shares take in part of that weight.", "The d shell of Sc is wide enough to take in part of the neighbours' states, so its weight in the filled states and at the Fermi level can be too high.", "These states are calculated without spin–orbit coupling, which would split Se 4p and Sn 5p.", "The remaining notes are on the crystal's structure and ground state.", "r²SCAN+rVV10 puts Cu's and Ag's filled d levels too high, so such a compound's gap is typically 0.6 to 1.1 eV too narrow, and can close."], "structure": {"cell": {"a": 7.874, "b": 8.018, "c": 11.218}, "sites": [["Ag", "4e", 0, 0.25, 0.636], ["Sc", "4c", 0.25, 0.25, 0.25], ["Sn", "4a", 0, 0, 0], ["Se", "8h", 0, 0.0199, 0.2406], ["Se", "8i", 0.2362, 0.25, 0.0061]], "relaxed_in": "r²SCAN+rVV10", "starting_structure": "a calculated one from the Alexandria database"}, "values": {"filled_shells": {"Ag 4d": {"electrons_per_atom": 9.8, "centre_eV": -3.36, "lower_mark_eV": -4.3, "upper_mark_eV": -1.4}, "Sc 3d": {"electrons_per_atom": 1.5, "centre_eV": null, "lower_mark_eV": null, "upper_mark_eV": -1.0}, "Sn 5s": {"electrons_per_atom": 1.3, "centre_eV": -7.87, "lower_mark_eV": -13.5, "upper_mark_eV": -5.2}, "Sn 5p": {"electrons_per_atom": 2.0, "centre_eV": null, "lower_mark_eV": null, "upper_mark_eV": -2.3}, "Se 4p": {"electrons_per_atom": 4.7, "centre_eV": -2.52, "lower_mark_eV": -4.9, "upper_mark_eV": -0.7}}, "states_at_the_fermi_level_per_eV_per_atom": 0.019, "mean_states_per_eV_per_atom_in_ranges_from_the_fermi_level": {"−1.5 to 0 eV": 0.64, "−0.3 to 0 eV": null, "0 to 0.3 eV": 0.013, "0 to 1.5 eV": 0.18}, "shares_at_the_fermi_level_percent": {"Se 4p": 78, "Ag 4d": 14, "Sc 3d": 2, "Sn 5s": 2, "Sn 5p": 1, "the rest": 3}, "states_at_the_fermi_level_per_eV_per_atom_of_its_element": {"Ag 4d": 0.019, "Sc 3d": 0.003, "Sn 5s": 0.002, "Sn 5p": 0.001, "Se 4p": 0.026}}, "ground_state": {"method": "r²SCAN+rVV10", "program": "our DFT code", "energy_above_hull_meV_per_atom": 20, "magnetic_order": "none"}, "notes_on_the_results": {"notes": ["Part of Sc 3d lies far down, among the s bands, which pull its lower mark down to −8.9 eV, and can pull its centre too, which comes out at −2.53 eV, so neither is given as a value.", "Part of Sn 5p lies far down, among the s bands, which pull its lower mark down to −13.0 eV, and can pull its centre too, which comes out at −5.57 eV, so neither is given as a value.", "No mean is given from −0.3 to 0 eV, since so many states lie near the range's far end that the table's steps of 0.05 eV, with a slight error in the Fermi level, could change it by over a tenth.", "Within 1.5 eV of the Fermi level the density of states, per eV and atom and averaged over about 0.1 eV, is highest (1.29) at the lower end of that range. Within 1.5 eV of the Fermi level it is lowest (0.011) at +0.10 eV."]}, "run_times": {"this_property": ["Our DFT code, r²SCAN+rVV10 single point with density of states (14 atoms, 7×7×7 k-mesh, 12×12×12 k-mesh for the density of states): 78 s on 16 vCPUs (AMD EPYC)."]}}